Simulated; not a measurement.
{"formula": "Ca2CuGeSi2", "space_group": "Fmmm", "property": "plasma frequency and Fermi velocity", "method": {"name": "r²SCAN", "program": "The DFT code and BoltzTraP2 26.3.1", "known_error": "In our tests on 28 metals, its plasma frequencies missed the measured ones by 13% in the median and were mostly too high, most of all in the magnets Fe and FeSn, at 1.7 and 2.6 times the measured."}, "notes": ["BoltzTraP2 interpolated the bands from 152 irreducible k-points. The sums over the Fermi surface are at 300 K, without spin–orbit coupling. The plasma frequency is Drude's, unscreened. All electrons are taken to have one mean free path λ, which isn't calculated. Correlations that make electrons heavier are left out."], "structure": {"cell": {"a": 8.106, "b": 8.691, "c": 14.028}, "sites": [["Ca", "8f", 0.25, 0.25, 0.25], ["Ca", "8h", 0, 0.2447, 0], ["Cu", "8i", 0, 0, 0.3368], ["Ge", "8i", 0, 0, 0.1688], ["Si", "16n", 0.2433, 0, 0.4171]], "relaxed_in": "r²SCAN", "starting_structure": "a calculated one from the Open Quantum Materials Database"}, "values": {"plasma_frequency_eV": 2.07, "rms_fermi_velocity_1e5_m_per_s": 5.16, "resistivity_times_mean_free_path_1e-16_ohm_m2": 60.8, "lowest_plasma_frequency_eV": 1.61, "highest_plasma_frequency_eV": 2.42, "resistivity_times_mean_free_path_along_best_axis_1e-16_ohm_m2": 46.3, "resistivity_times_mean_free_path_along_worst_axis_1e-16_ohm_m2": 101}, "ground_state": {"method": "r²SCAN", "program": "dft", "energy_above_hull_meV_per_atom": 0, "magnetic_order": "none"}, "notes_on_the_results": {"notes": ["The plasma frequency is 2.42 eV along a, 2.09 along c and 1.61 along b, with a root mean square of 2.07. On their own k-mesh, these sums have 0.13 states per eV and atom at the Fermi level.", "The resistivity times λ is 46.3 × 10⁻¹⁶ Ω m² along a, 55.9 along c and 101 along b, with a harmonic mean of 60.8."]}, "run_times": {"this_property": ["r²SCAN single point with band energies, 3 runs (12 atoms, 192 k-points): from 11 s (bands at 62 k-points) to 29 s (bands at 320 k-points) on 16 vCPUs (AMD EPYC), summing to 51 s.", "BoltzTraP2, band interpolation and Boltzmann transport, 2 runs (12 atoms, 5 bands): 4 s (62 irreducible k-points) and 4 s (152 irreducible k-points) on 4 vCPUs (AMD EPYC).", "Together these used 14 vCPU-minutes."]}}